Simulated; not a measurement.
{"formula": "KCuGaF6", "space_group": "P2_1/c", "property": "phonon spectrum", "method": {"name": "harmonic phonons by finite displacements in r²SCAN", "program": "The DFT code for the forces and phonopy 4.13 for the interpolation, with our own scripts for the force constants and sums", "known_error": "In our tests of r²SCAN on magnetic insulators, mostly with a U, the highest optical frequency at Γ, without any longitudinal shift, was typically 1% from the measured one and at worst 35% (17 crystals), and the entropy, which lacks the spins' part, up to 22% too low (4)."}, "notes": ["The force constants are from frozen waves at 8 distinct wavevectors, on a superlattice that is at least 13 Å across.", "The LO–TO splitting is from Born charges and ε∞ found by perturbation theory with PBEsol+U, on the crystal as relaxed in PBEsol+U, with a U of 7 eV on Cu, so the longitudinal modes and the highest frequency are less sure than the rest.", "The optical frequencies at Γ are without the shift of the longitudinal modes.", "The sums over the modes are given whether or not the crystal survives to each temperature, and leave out anharmonicity, thermal expansion and the spins' part.", "An instability between the calculated wavevectors could be missed, as could a weak one to a uniform strain.", "The Debye temperature is that of a Debye spectrum with the same mean frequency, and can lie far from the usual one, which rests on the sound waves.", "The dispersion's lines are in the reciprocal axes of the conventional cell, and run from Γ up to the wave that doubles the primitive cell. A point with * is interpolated, which is least sure for the lowest branches, and can make a real mode imaginary. At ζ = 0 the longitudinal modes have their shift for that direction. Only the lowest and the highest modes are listed, and … stands for the rest.", "Wavevectors q are in the reciprocal axes of the conventional cell.", "The remaining notes are on the crystal's structure and ground state.", "r²SCAN can choose the wrong magnetic order, or give one to a crystal that really has none."], "caution": "The crystal's structure or ground state is in some doubt; see the notes after the results.", "values": {"has_imaginary_modes": false, "highest_frequency_cm-1": 604, "optical_frequencies_at_gamma_cm-1": [50, 66, 69, 70, 71, 72, 76, 81, 84, 88, 89, 95, 96, 99, 100, 100, 104, 104, 108, 109, 112, 114, 114, 116, 118, 119, 127, 129, 131, 135, 136, 143, 145, 146, 163, 171, 172, 178, 182, 184, 185, 192, 196, 198, 201, 204, 211, 213, 218, 220, 225, 230, 235, 238, 249, 258, 259, 261, 264, 270, 275, 279, 283, 289, 292, 295, 296, 297, 306, 322, 323, 333, 334, 334, 344, 353, 373, 383, 384, 386, 393, 407, 412, 419, 433, 436, 445, 455, 485, 487, 488, 510, 530, 533, 534, 535, 542, 544, 546, 548, 554, 574, 576, 594, 601], "highest_longitudinal_frequency_at_gamma_cm-1": 604, "frequencies_at_zone_boundary_cm-1": {"q = (0, 1/2, 0)": [36, 36, 43, 43, 68, 68, 70, 70, 77, 77, 84, 84, 85, 85, 93, 93, 97, 97, 106, 106, 108, 108, 110, 110, 114, 114, 116, 116, 126, 126, 131, 131, 139, 139, 151, 151, 160, 160, 165, 165, 181, 181, 184, 184, 196, 196, 202, 202, 209, 209, 214, 214, 227, 227, 238, 238, 247, 247, 253, 253, 263, 263, 271, 271, 281, 281, 290, 290, 304, 304, 307, 307, 320, 320, 337, 337, 342, 342, 362, 362, 386, 386, 397, 397, 404, 404, 422, 422, 437, 437, 473, 473, 505, 505, 520, 520, 535, 535, 541, 541, 550, 550, 562, 562, 576, 576, 597, 597], "q = (0, 1/2, 1/2)": [43, 43, 65, 65, 65, 65, 76, 76, 79, 79, 84, 84, 85, 85, 90, 90, 97, 97, 102, 102, 105, 105, 107, 107, 112, 112, 124, 124, 127, 127, 130, 130, 137, 137, 141, 141, 161, 161, 175, 175, 180, 180, 184, 184, 195, 195, 200, 200, 201, 201, 213, 213, 222, 222, 227, 227, 243, 243, 255, 255, 272, 272, 275, 275, 282, 282, 291, 291, 296, 296, 314, 314, 328, 328, 338, 338, 345, 345, 360, 360, 378, 378, 388, 388, 400, 400, 422, 422, 437, 437, 468, 468, 486, 486, 525, 525, 535, 535, 538, 538, 547, 547, 565, 565, 597, 597, 601, 601], "q = (0, 0, 1/2)": [43, 43, 60, 60, 66, 66, 75, 75, 79, 79, 83, 83, 87, 87, 89, 89, 93, 93, 98, 98, 104, 104, 108, 108, 113, 113, 117, 117, 122, 122, 131, 131, 146, 146, 150, 150, 156, 156, 172, 172, 179, 179, 186, 186, 192, 192, 200, 200, 204, 204, 209, 209, 226, 226, 230, 230, 239, 239, 252, 252, 271, 271, 275, 275, 288, 288, 289, 289, 299, 299, 309, 309, 327, 327, 340, 340, 348, 348, 358, 358, 375, 375, 395, 395, 398, 398, 414, 414, 430, 430, 479, 479, 485, 485, 525, 525, 535, 535, 542, 542, 544, 544, 574, 574, 593, 593, 598, 598], "q = (1/2, 0, 0)": [46, 47, 48, 57, 64, 68, 71, 73, 77, 79, 79, 79, 83, 90, 93, 98, 98, 100, 100, 101, 107, 107, 108, 110, 114, 117, 121, 123, 123, 124, 128, 131, 134, 139, 140, 154, 159, 160, 167, 171, 175, 178, 182, 183, 190, 192, 199, 200, 211, 221, 224, 228, 230, 237, 238, 238, 247, 258, 265, 268, 269, 270, 273, 282, 282, 283, 291, 293, 294, 301, 301, 301, 327, 327, 330, 333, 337, 339, 354, 358, 367, 378, 393, 402, 410, 424, 432, 437, 449, 452, 472, 474, 476, 478, 494, 510, 518, 528, 539, 545, 554, 555, 564, 565, 587, 594, 596, 604], "q = (1/2, 1/2, 0)": [49, 49, 60, 60, 61, 61, 76, 76, 79, 79, 80, 80, 87, 87, 98, 98, 99, 99, 103, 103, 108, 108, 109, 109, 113, 113, 120, 120, 124, 124, 128, 128, 136, 136, 146, 146, 153, 153, 174, 174, 175, 175, 186, 186, 196, 196, 199, 199, 217, 217, 219, 219, 233, 233, 243, 243, 250, 250, 268, 268, 272, 272, 275, 275, 281, 281, 292, 292, 299, 299, 301, 301, 325, 325, 332, 332, 338, 338, 351, 351, 380, 380, 392, 392, 422, 422, 430, 430, 452, 452, 458, 458, 490, 490, 495, 495, 535, 535, 544, 544, 551, 551, 563, 563, 590, 590, 600, 600], "q = (1/2, 0, 1/2)": [49, 49, 57, 57, 68, 68, 75, 75, 80, 80, 82, 82, 86, 86, 88, 88, 96, 96, 103, 103, 107, 107, 113, 113, 114, 114, 122, 122, 129, 129, 133, 133, 135, 135, 144, 144, 160, 160, 165, 165, 176, 176, 176, 176, 192, 192, 197, 197, 211, 211, 221, 221, 230, 230, 244, 244, 257, 257, 263, 263, 270, 270, 281, 281, 283, 283, 290, 290, 296, 296, 305, 305, 325, 325, 330, 330, 345, 345, 363, 363, 371, 371, 386, 386, 401, 401, 424, 424, 449, 449, 460, 460, 476, 476, 496, 496, 528, 528, 549, 549, 572, 572, 576, 576, 590, 590, 599, 599], "q = (1/2, 1/2, 1/2)": [56, 56, 62, 62, 70, 70, 71, 71, 80, 80, 81, 81, 90, 90, 90, 90, 95, 95, 100, 100, 112, 112, 114, 114, 117, 117, 120, 120, 123, 123, 132, 132, 140, 140, 140, 140, 160, 160, 163, 163, 176, 176, 179, 179, 189, 189, 201, 201, 216, 216, 227, 227, 227, 227, 233, 233, 263, 263, 263, 263, 273, 273, 275, 275, 284, 284, 288, 288, 296, 296, 303, 303, 322, 322, 333, 333, 350, 350, 355, 355, 381, 381, 382, 382, 403, 403, 420, 420, 455, 455, 466, 466, 475, 475, 485, 485, 532, 532, 539, 539, 575, 575, 578, 578, 591, 591, 599, 599]}, "dispersion_cm-1": {"(ζ, 0, 0)": {"ζ = 0": [0, 0, 0, 50, 66, 69, 70, 71, 76, 76, 81, 84, 89, 95, 96, 98, 99, "…", 573, 574, 576, 593, 601], "ζ = 1/4*": [24, 26, 54, 65, 65, 68, 71, 71, 75, 76, 81, 85, 85, 89, 91, 94, "…", 570, 574, 586, 595, 602], "ζ = 1/2": [46, 47, 48, 57, 64, 68, 71, 73, 77, 79, 79, 79, 83, 90, 93, "…", 565, 587, 594, 596, 603]}, "(0, ζ, 0)": {"ζ = 0": [0, 0, 0, 52, 66, 69, 70, 72, 72, 76, 81, 84, 88, 89, 96, 99, 100, "…", 565, 576, 581, 593, 601], "ζ = 1/4*": [19, 22, 36, 48, 62, 69, 70, 72, 76, 77, 81, 83, 88, 90, 93, "…", 565, 576, 578, 595, 600], "ζ = 1/2": [36, 36, 43, 43, 68, 68, 70, 70, 77, 77, 84, 84, 85, 85, 93, 93, 97, 97, 106, 106, 108, 108, 110, 110, 114, 114, 116, 116, 126, 126, "…", 541, 541, 550, 550, 562, 562, 576, 576, 597, 597]}, "(0, 0, ζ)": {"ζ = 0": [0, 0, 0, 50, 66, 69, 70, 71, 75, 76, 81, 84, 88, 89, 95, 96, 100, "…", 574, 576, 593, 601, 604], "ζ = 1/4*": [24, 32, 53, 57, 61, 70, 71, 73, 76, 78, 79, 85, 86, 90, 91, "…", 579, 581, 595, 599, 603], "ζ = 1/2": [43, 43, 60, 60, 66, 66, 75, 75, 79, 79, 83, 83, 87, 87, 89, 89, 93, 93, 98, 98, 104, 104, 108, 108, 113, 113, 117, 117, 122, 122, "…", 542, 542, 544, 544, 574, 574, 593, 593, 598, 598]}}, "density_of_states": {"bin_width_cm-1": 40, "percent_of_modes": [1, 9, 16, 10, 8, 8, 8, 8, 6, 5, 4, 3, 3, 5, 6, 1]}, "mean_frequency_cm-1": 263, "mean_frequency_by_element_cm-1": {"K": 99, "Cu": 203, "Ga": 260, "F": 302}, "debye_temperature_of_the_mean_frequency_K": 505, "widest_gap_cm-1": 0, "zero_point_energy_meV_per_atom": 49.0, "vibrational_free_energy_meV_per_atom": {"50 K": 49, "100 K": 46, "200 K": 32, "298 K": 9, "600 K": -101, "1000 K": -304}, "vibrational_entropy_J_per_K_mol_atoms": {"50 K": 2.6, "100 K": 8.2, "200 K": 18.4, "298 K": 26.3, "600 K": 42.3, "1000 K": 54.7}, "isochoric_heat_capacity_J_per_K_mol_atoms": {"50 K": 5.2, "100 K": 11.3, "200 K": 18.2, "298 K": 21.2, "600 K": 23.9, "1000 K": 24.5}, "isochoric_specific_heat_at_298_K_J_per_g_K": 0.667, "mean_on_site_force_constant_N_per_m": {"K": 25, "Cu": 223, "Ga": 380, "F": 129}, "rms_displacement_along_one_axis_at_298_K_Å": {"K": 0.158, "Cu": 0.099, "Ga": 0.087, "F": 0.124}, "rms_displacement_along_one_axis_at_0_K_Å": {"K": 0.069, "Cu": 0.045, "Ga": 0.039, "F": 0.066}, "rms_displacement_by_axis_at_298_K_Å": {"K": {"a": 0.173, "b": 0.147, "c": 0.157}, "Cu": {"a": 0.106, "b": 0.106, "c": 0.085}, "Ga": {"a": 0.081, "b": 0.088, "c": 0.092}, "F": {"a": 0.125, "b": 0.127, "c": 0.121}}}, "structure": {"cell": {"a": 7.294, "b": 9.879, "c": 6.697, "beta": 93.62}, "sites": [["K", "4e", 0.2406, 0.1147, 0.5004], ["Cu", "4e", 0.255, 0.7343, 0.8211], ["Ga", "2a", 0, 0, 0], ["Ga", "2b", 0.5, 0, 0], ["F", "4e", 0.0253, 0.1642, 0.1323], ["F", "4e", 0.0751, 0.5897, 0.7417], ["F", "4e", 0.2457, 0.0188, 0.9148], ["F", "4e", 0.2449, 0.6657, 0.0817], ["F", "4e", 0.445, 0.5566, 0.7533], ["F", "4e", 0.4918, 0.6819, 0.4064]], "relaxed_in": "r²SCAN", "starting_structure": "a measured one from the Crystallography Open Database"}, "ground_state": {"method": "r²SCAN", "program": "dft", "energy_above_hull_meV_per_atom": 0, "magnetic_order": "antiferromagnetic"}, "notes_on_the_results": {"notes": ["The zone's boundary is listed only where a wave doubles the cell. The softest mode there has 39% of its kinetic energy on F, 27% on Ga, 18% on K and 15% on Cu, and moves the atoms mostly along a.", "The spectrum has no gap wider than 6 cm⁻¹.", "The forces are those of its calculated antiferromagnetic order at 0 K.", "The remaining notes are on the crystal's structure and ground state.", "Without a U, the gap in r²SCAN of a compound with moments on an open d shell can be several times too narrow."]}, "run_times": {"this_property": ["r²SCAN single point, 253 runs (spin-polarised): from 52 s (36 atoms, 64 k-points) to 5.4 min (72 atoms, 32 k-points) on 16 vCPUs, summing to 12 h.", "PBEsol+U single point, 2 runs (36 atoms, 24 k-points, spin-polarised): 68 to 75 s each on 4 vCPUs (Intel Xeon).", "PBEsol+U single point (36 atoms, 90 k-points, spin-polarised): 87 s on 16 vCPUs (Intel Xeon).", "PBEsol+U search for the lowest filling of the orbitals (36 atoms, 6 k-points, spin-polarised, light settings): 3.5 min on 4 vCPUs (Intel Xeon).", "PBEsol+U relaxation (36 atoms, 24 k-points, spin-polarised, 8 steps): 1.7 min on 16 vCPUs (Intel Xeon).", "PBEsol+U single point with band energies, 3 runs (36 atoms, 90 k-points, spin-polarised): from 92 s (bands at 31 k-points) to 3.0 min (bands at 65 k-points) on 16 vCPUs (Intel Xeon), summing to 6.2 min.", "PBEsol+U DFPT permittivity and Born charges with their ground state (36 atoms, 24 k-points, further k-points of its own for the field's response, spin-polarised): 1.9 min on 16 vCPUs (Intel Xeon).", "phonopy, phonon spectrum and thermal properties from given force constants (36 atoms): 9 s on 4 vCPUs (AMD EPYC).", "phonopy, phonon density of states from given force constants (36 atoms): 3 s on 4 vCPUs (AMD EPYC).", "phonopy, phonon dispersion from given force constants (36 atoms): 2 s on 4 vCPUs (AMD EPYC).", "Together these used 188 vCPU-hours."]}}